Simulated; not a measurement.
{"formula": "CaGd2O4", "space_group": "Fd-3m", "property": "orbital make-up of the electronic states", "method": {"name": "r²SCAN, with Löwdin's projections of the states", "program": "our DFT code", "known_error": "In our tests on 61 crystals, our DFT code and VASP agreed within 0.05 eV on a centre and 1 point on a share nine times in ten, but another choice of orbitals often changes a share by 10 to 60% of itself, and typically moves a centre by 0.1 eV, or by 0.3 for an early metal's d and 0.7 for a metal's p."}, "notes": ["Our DFT code projects the states on free atoms' orbitals, made orthogonal by Löwdin's method, and our own script averages over energy, so counts and shares are approximate.", "A shell's centre is the mean energy of the middle 80% of its filled states, over all its element's atoms, and its marks are the means around their 10% and 90% points. Its count includes its share of the bonds, so a formally empty shell has one too.", "What a shell has below the lowest energy that is counted, as in the 2s bands of N, O and F, is left out, so its count can be short.", "r²SCAN puts Gd's filled 4f states about 3 eV too high, and its empty ones too low.", "Energies are from the valence-band top, and states are counted down to −12 eV. A shell may have gaps between its marks, so its centre is a mean and needn't be a level. Weight in a distant band can pull a mark far out, and the centre too.", "The shares of the highest filled and the lowest empty state are means over any states that are degenerate with them. Those within 0.3 eV can differ, since a flatter band nearby can outweigh that state.", "The rest of the states lies in shells that aren't named, such as most elements' outer s, or in no orbital, as between the atoms. Most metals' empty p shells aren't projected on, so their neighbours' counts and shares take in part of that weight.", "The empty d shell of Ca is projected on for the shares, and not for the counts.", "The d shells of Ca and Gd are wide enough to take in part of the neighbours' states, so their weight in the filled states can be too high.", "These states are calculated without spin–orbit coupling, which would split Gd 4f.", "The remaining notes are on the crystal's structure and ground state.", "The gap in r²SCAN is typically 20 to 30% too narrow, by our tests.", "r²SCAN can choose the wrong magnetic order, or give one to a crystal that really has none."], "values": {"filled_shells": {"Gd 5d": {"electrons_per_atom": 1.2, "centre_eV": -2.05, "lower_mark_eV": -2.8, "upper_mark_eV": -1.1}, "Gd 4f": {"electrons_per_atom": 7.1, "centre_eV": -1.97, "lower_mark_eV": -2.4, "upper_mark_eV": -1.1}, "O 2p": {"electrons_per_atom": 5.0, "centre_eV": -1.55, "lower_mark_eV": -2.5, "upper_mark_eV": -0.5}}, "shares_within_0.3_eV_of_the_valence_band_top_percent": {"O 2p": 78, "Gd 4f": 18, "Ca 3d": 1, "Gd 5d": 1, "the rest": 3}, "shares_within_0.3_eV_of_the_conduction_band_bottom_percent": {"Gd 5d": 66, "Ca 3d": 9, "Gd 4f": 7, "O 2p": 5, "the rest": 13}, "shares_of_the_highest_filled_state_percent": {"O 2p": 81, "Gd 4f": 17, "the rest": 2}, "shares_of_the_lowest_empty_state_percent": {"Gd 5d": 73, "Ca 3d": 11, "O 2p": 3, "the rest": 12}}, "structure": {"origin_choice": 2, "cell": {"a": 9.734}, "sites": [["Ca", "8a", 0.125, 0.125, 0.125], ["Gd", "16d", 0.5, 0.5, 0.5], ["O", "32e", 0.262, 0.262, 0.262]], "relaxed_in": "r²SCAN", "starting_structure": "a calculated one from the Materials Project"}, "ground_state": {"method": "r²SCAN", "program": "our DFT code", "energy_above_hull_meV_per_atom": 78, "magnetic_order": "antiferromagnetic"}, "run_times": {"this_property": ["Our DFT code, r²SCAN single point with density of states, 2 runs (14 atoms, 5×5×5 k-mesh, 10×10×10 k-mesh for the density of states, spin-polarised): 47 s each on 16 vCPUs (AMD EPYC).", "Of these, the runs added for the analysis of the shells (methods run: r²SCAN) used 13 vCPU-minutes.", "Of these, the runs added for the analysis of the band edges (methods run: r²SCAN) used 13 vCPU-minutes.", "A calculation may also rest on runs that weren't added for it."]}}